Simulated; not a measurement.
{"title": "A matched pair for the selective deposition of Mo: MoCl₅, with no inhibitor, on TiN(100) and on SiO₂", "precursor": "MoCl₅ [molybdenum pentachloride]", "co-reactant": "H₂ [hydrogen]", "series": ["Selective deposition: MoCl₅ [molybdenum pentachloride], with no inhibitor, on two surfaces. The first is each member in turn, and the second is amorphous SiO₂ with 4.1 OH per nm²", "Selective deposition: each precursor, with no inhibitor, on two surfaces. The first is bare TiN(100), and the second is amorphous SiO₂ with 4.1 OH per nm²"], "method": "Plane-wave PAW DFT, on periodic slabs. Learned potentials quenched any glass and proposed the poses and paths, and r²SCAN+rVV10 refined the lowest, so it gives the structures, bond lengths and charges. The other functionals' energies are single points on those structures, with hybrids only where the slab has a gap. A lower pose or path may exist, and only a few sorts of first reaction were searched.", "known_errors": "Such calculations failed our test of whether they predict a measured selectivity. A kinetic rule, which we fixed beforehand, turned their energies into a call of growth on one surface, on the other, or with no selectivity. It was right for 22 of 50 published cases (44%), where always saying “no selectivity” is right for 25. Of the 25 selective cases it got 6 and had 3 backwards, and it called 9 of the other 25 selective. Where all the functionals agreed it was right for 19 of 38. On 24 further cases it got 11, as does that same guess. This tests the slabs, the energies and that rule together, and says nothing of any one energy's accuracy. The simpler comparisons of rates that are given here weren't tested themselves, and neither they nor the methods' agreement should be read as a forecast of whether or where a film grows. Each surface is one small, ideal patch, which is taken to stay as it is. A rate is that of the most reactive site that was found, however scarce, so a face with few such sites can seem as reactive as one with many. Steps, grain boundaries, dirt, later reactions, the precursor's decomposition in the gas and the growth of nuclei are left out, so a ratio of first steps' rates isn't a film's selectivity. This method's transition states missed our check against measurements: r²SCAN+rVV10 put 18 of 19, mostly of small molecules on silicon and metals, lower against the gas than experiments do, and was off by 0.38 eV on average (76% of their mean size, or 3.7 decades in a rate at 250 °C), and rev-vdW-DF2 by 0.30 eV (59%). A second check judged r²SCAN+rVV10's mean errors by pass marks that we fixed beforehand. Its measurements are mostly of small molecules, and its desorptions mostly of weakly bound ones, near 200 K. The 55 free-energy barriers to desorption from metals were 22% off, mostly too high, which passes, but is no better than guessing one value for all (rev-vdW-DF2 was 30% off, mostly too low, and misses). Without Au and Ag r²SCAN+rVV10's error is 32%, which would miss. The 31 on bare oxides and graphite were 18% off, which passes (rev-vdW-DF2 was 29% off, and misses). The 20 prefactors of desorption were 1.5 decades off, mostly too high, which only just passes, but is no better than guessing one value for all. The 16 free-energy barriers to a first reaction on metals were 26% off, mostly too low, which misses (rev-vdW-DF2 was 26% off, mostly too low, and misses). The 14 free-energy barriers to a layer's decomposition on metals were 51% off, mostly too high, which misses, and is no better than guessing one value for all (rev-vdW-DF2 was 50% off, and misses). The worst was four times too high, in a perfect layer that left its fragments no free site, and 3 more layers gave no value. The 10 chances that a precursor reacts at a collision were 4.2 decades off, too high in 8, which misses, and is no better than guessing one value for all (rev-vdW-DF2 was 4.0 decades off, too high in 8, and misses). About half of those references are our estimates from the dose that saturates a face, whereas the calculation is for its best site. The 12 chances that H₂ or CH₄ reacts at a collision with a metal were 1.6 decades off, too high in 12, which passes (rev-vdW-DF2 was 1.0 decades off, too high in 10, and passes). The 43 full layers' densities were 27% off, which misses. On metals the outcome was right for 42 of 43 molecules that react on heating, and 18 of 27 that leave whole, which misses. Another 5 of its slowest cases hadn't ended. No rate was checked for a precursor of Mo, Ru or Hf, on a native oxide, or for any precursor on a layer. The SiO₂ slab isn't in its lowest form. The values here count from the slab as it was prepared, unless they say otherwise.", "definitions": "Energies are electronic ones, in eV, with no zero-point term. A binding energy, a top and a reaction energy count from the surface and the molecule apart, and are negative where they lie lower. A reaction's top is its highest saddle, or what stands in for one, and its products may lie higher still. Its barrier is that top above the whole molecule's bound state, as it's given. No barrier was searched between that state and the gas or a path's start, so the desorption barrier is taken as the binding's size. A reaction's values are those of the site where its path was followed, and its product may lie lower at another. A table of the fastest reaction's rates takes each method's own fastest at each temperature. A star marks what is bound to the surface, and ·H a molecule or ligand that has taken up a hydrogen.", "rates": {"about": "Rates are by transition-state theory, from each named method's energies on r²SCAN+rVV10's structures, with a value for each temperature. The spread is the range of the methods' logarithms. rev-vdW-DF2 and optB88-vdW are close kin, so their agreement shows little. Gases are ideal, with their translation, rigid rotation, symmetry number and spin. Calculated vibrations are r²SCAN+rVV10's harmonic ones, of the whole molecule and of the surface's light atoms that it engages. A small imaginary one counts as real, and any under 50 cm⁻¹ is raised to that. Estimated vibrations come from a rule of ours, which turns a gas's rigid motions into soft vibrations and is fitted to calculated ones, so their prefactors are only typical ones. On 919 calculated states, most of them outside that fit, it misses the free energy's thermal part by 12% on average (about 13-fold in a rate at 280 °C), and by far more with bulky ligands, so it's shifted to match a like calculated state where there is one. Where H₂ meets a precursor's fragment, the estimate for a top or an added product is instead the median of the like calculated ones, which misses those by 7% on average. Every site is taken to cover 0.2 nm², to match the calculated one, to ignore its neighbours and to trap each molecule that strikes it while it's empty. Desorption follows from that by detailed balance. “At once” marks a constant over kT/h, about 10¹³ s⁻¹, where this theory fails and no spread is given. A reaction's rate is how fast an unreacted site is converted for good, if that were its only reaction. A product can fall back until its by-product leaves, or until a further step uses it up, which is assumed to take a second. Only the time that a site spends unreacted is counted, so a rate can exceed that step's. An H atom that splits off an arriving molecule on a metal is assumed not to return. The rate includes the wait for a molecule, so it can't exceed the collisions, and methods that all reach that limit may still differ on the barrier. Tunnelling, other conformers and a weakly bound molecule's free gliding are left out, so the spread isn't the whole error. These are single steps on an ideal face, and not rates of growth.", "celsius": [250, 400, 550], "pressures_Pa": {"precursor": 10, "co-reactant": 100}}, "surfaces": {"TiN(100)": {"is": "bare TiN(100)", "work_function_eV": {"r²SCAN+rVV10": 2.79}}, "SiO₂": {"is": "amorphous SiO₂ with 4.1 OH per nm²", "note": "This is one patch of 1.5 nm² of one glass, whose sites differ from each other and from other patches'. It has strained small rings, and hollows about 5 Å deep.", "slab's_band_edges_from_the_vacuum_eV": {"r²SCAN+rVV10": {"highest_filled": -8.15, "lowest_empty": -1.93}, "HSE06-D3(BJ)": {"highest_filled": -9.09, "lowest_empty": -1.75}}}}, "precursor_on_the_clean_surfaces": {"TiN(100)": {"cell": "1.16 nm², 104 atoms before the gas, 3×3 k-points and 510 eV", "whole_molecule": {"held_by": "4 bonds between its Cl and the face's Ti and 1 bond between its Mo and the face's N", "shortest_distances_Å": {"its Cl to the face's Ti": 2.42, "its Mo to the face's N": 2.23}, "its_most_stretched_bond": "Mo–Cl, by 10%", "bader_charge_of_the_bound_molecule_e": -1.43, "binding_energy_eV": {"r²SCAN+rVV10": -6.57, "rev-vdW-DF2": -5.69, "optB88-vdW": -5.89, "spread": "0.88 eV (13%)"}, "vibrations": "calculated", "desorption": {"log10_prefactor_per_second_at_400_C": 18.9, "log10_rate_constant_per_second": {"r²SCAN+rVV10": [-43.1, -29.3, -20.5], "rev-vdW-DF2": [-34.6, -22.7, -15.1], "optB88-vdW": [-36.6, -24.2, -16.4], "spread": [8.5, 6.6, 5.4]}}}, "fastest_reaction_by_r²SCAN+rVV10_at_400_C": {"equation": "MoCl₅ → MoCl₄* + Cl*", "doubts": ["Some of these results are doubtful; see the notes after them."], "sort": "scission of its Mo–Cl bond", "lengths_at_its_top_Å": {"Mo–Cl, parting": 3.46}, "bader_charge_of_the_gas's_atoms_at_its_end_e": -1.78, "barrier_eV": {"r²SCAN+rVV10": 0.94, "rev-vdW-DF2": 0.86, "optB88-vdW": 0.83, "spread": "0.11 eV (12%)"}, "top_eV": {"r²SCAN+rVV10": -5.63, "rev-vdW-DF2": -4.83, "optB88-vdW": -5.07, "spread": "0.80 eV (14%)"}, "reaction_energy_eV": {"r²SCAN+rVV10": -6.79, "rev-vdW-DF2": -5.97, "optB88-vdW": -6.19, "spread": "0.82 eV (12%)"}, "vibrations": "calculated", "log10_prefactor_per_second_at_400_C": 12.8, "notes_on_the_results": {"doubts": ["By r²SCAN+rVV10 at 400 °C its product mostly falls back, so its rate rests on the assumed further step, and would be higher if that is quicker."]}}, "log10_rate_of_the_fastest_reaction_per_site_per_second": {"r²SCAN+rVV10": [2.2, 1.7, 1.4], "rev-vdW-DF2": [2.8, 2.2, 1.8], "optB88-vdW": [2.9, 2.3, 1.9], "spread": [0.7, 0.6, 0.5]}}, "SiO₂": {"cell": "1.45 nm², 101 atoms before the gas, 1×1 k-points and 540 eV", "whole_molecule": {"held_by": "1 bond between its Mo and the face's O and 1 hydrogen bond between its Cl and the face's H", "shortest_distances_Å": {"its Mo to the face's O": 2.28, "its Cl to the face's H": 2.11}, "bader_charge_of_the_bound_molecule_e": -0.04, "binding_energy_eV": {"r²SCAN+rVV10": -1.08, "rev-vdW-DF2": -0.9, "optB88-vdW": -1.18, "HSE06-D3(BJ)": -1.15, "spread": "0.28 eV (26%)"}, "vibrations": "calculated", "desorption": {"log10_prefactor_per_second_at_400_C": 17.6, "log10_rate_constant_per_second": {"r²SCAN+rVV10": [8.3, 10.4, 11.7], "rev-vdW-DF2": [10.0, 11.7, 12.8], "optB88-vdW": [7.4, 9.7, 11.1], "HSE06-D3(BJ)": [7.6, 9.9, 11.3], "spread": [2.6, 2.0, 1.7]}}}, "fastest_reaction_by_r²SCAN+rVV10_at_400_C": {"equation": "O–H* + MoCl₅ → O–MoCl₄* + HCl", "doubts": ["Some of these results are doubtful; see the notes after them."], "sort": "exchange of its Cl with the face's O–H", "lengths_at_its_top_Å": {"O–H, parting": 1.83, "H–Cl, forming": 1.31, "Mo–O, forming": 1.96}, "barrier_eV": {"r²SCAN+rVV10": 0.66, "rev-vdW-DF2": 0.6, "optB88-vdW": 0.56, "HSE06-D3(BJ)": 0.64, "spread": "0.10 eV (15%)"}, "reaction_energy_with_the_by_product_in_the_gas_eV": {"r²SCAN+rVV10": -0.2, "rev-vdW-DF2": -0.15, "optB88-vdW": -0.4, "HSE06-D3(BJ)": -0.35, "spread": "0.25 eV (125%)"}, "the_same_with_the_product_settled_to_a_lower_form_which_the_rates_do_not_use_eV": {"r²SCAN+rVV10": -0.67, "rev-vdW-DF2": -0.5, "optB88-vdW": -0.65, "HSE06-D3(BJ)": -0.72, "spread": "0.22 eV (33%)"}, "desorption_barrier_of_the_by_product_eV": {"r²SCAN+rVV10": 0.34, "rev-vdW-DF2": 0.31, "optB88-vdW": 0.4, "HSE06-D3(BJ)": 0.37, "spread": "0.09 eV (26%)"}, "vibrations": "calculated", "log10_prefactor_per_second_at_400_C": 13.3, "notes_on_the_results": {"doubts": ["Another proposed path, which might be lower, came to nothing in DFT."]}}, "log10_rate_of_the_fastest_reaction_per_site_per_second": {"r²SCAN+rVV10": [3.1, 2.3, 1.8], "rev-vdW-DF2": [2.2, 1.6, 1.2], "optB88-vdW": [4.1, 3.7, 3.1], "HSE06-D3(BJ)": [3.8, 3.0, 2.4], "spread": [1.9, 2.1, 1.9]}, "other_reactions": [{"equation": "MoCl₅ → MoCl₄* + Cl*", "no_result": "DFT followed it, but its top, its product or its rate was unsound, so its values are left out. As calculated it wasn't clearly faster than those that are given, though it might be."}]}}, "co_reactant_on_the_clean_surface": {"TiN(100)": {"cell": "1.16 nm², 104 atoms before the gas, 3×3 k-points and 510 eV", "whole_molecule": {"held_by": "no bond or hydrogen bond, going by distances", "shortest_distances_Å": {"its H to the face's Ti": 2.24}, "bader_charge_of_the_bound_molecule_e": -0.02, "binding_energy_eV": {"r²SCAN+rVV10": -0.18, "rev-vdW-DF2": -0.12, "optB88-vdW": -0.13, "spread": "0.06 eV (33%)"}, "vibrations": "calculated", "desorption": {"log10_rate_constant_per_second": {"r²SCAN+rVV10": ["at once", "at once", "at once"], "rev-vdW-DF2": ["at once", "at once", "at once"], "optB88-vdW": ["at once", "at once", "at once"]}}}, "fastest_reaction_by_r²SCAN+rVV10_at_400_C": {"equation": "H₂ → H* + H*, on the face's metal atoms", "doubts": ["Some of these results are doubtful; see the notes after them."], "sort": "scission of its H–H bond on the face's metal atoms", "lengths_at_its_top_Å": {"H–H, parting": 1.4}, "bader_charge_of_the_gas's_atoms_at_its_end_e": -1.01, "barrier_eV": {"r²SCAN+rVV10": 1.18, "rev-vdW-DF2": 1.27, "optB88-vdW": 1.26, "spread": "0.09 eV (8%)"}, "top_eV": {"r²SCAN+rVV10": 1.01, "rev-vdW-DF2": 1.16, "optB88-vdW": 1.13, "spread": "0.15 eV (15%)"}, "reaction_energy_eV": {"r²SCAN+rVV10": 0.34, "rev-vdW-DF2": 0.64, "optB88-vdW": 0.52, "spread": "0.30 eV (88%)"}, "vibrations": "calculated", "log10_prefactor_per_second_at_400_C": 12.2, "notes_on_the_results": {"doubts": ["By r²SCAN+rVV10 at 400 °C its H could return within a second, so its rate holds only if that H is carried off."]}}, "log10_rate_of_the_fastest_reaction_per_site_per_second": {"r²SCAN+rVV10": [-5.1, -3.0, -1.7], "rev-vdW-DF2": [-6.6, -4.2, -2.6], "optB88-vdW": [-6.3, -4.0, -2.5], "spread": [1.5, 1.2, 0.9]}, "other_reactions": [{"equation": "H₂ → H* + H*, with one H going to the face's N", "r²SCAN+rVV10": {"top_eV": 0.68, "reaction_energy_eV": 0.59}, "notes_on_the_results": {"doubts": ["At 400 °C its product mostly falls back."]}}]}}, "comparison": {"about": "These are calculated steps on ideal slabs, and no forecast of whether or where a film grows, even where the methods agree. A rule that we built on such steps called 22 of 50 published cases of selective deposition rightly (44%), where always saying “no selectivity” gets 25. What follows comes from the same states as the rates above. The precursor's uptake is how often an empty site gains it for at least a second. Where the bound molecule stays that long, every collision is assumed to count, less any that a calculated saddle before that state turns back. Otherwise it's the collisions times the chance of its likeliest reaction that leaves its central atom there. It has a range where a product can fall back or carry that atom off, or where the whole molecule, if it ignored its neighbours, would fill most sites but leaves within a second, as the further step that uses that state up takes a second or no time. Where r²SCAN+rVV10 has a by-product leave within that second, its calculated exit is the further step, and gives no range.", "log10_of_the_precursor's_uptake_on_TiN(100)_over_that_on_SiO₂": {"r²SCAN+rVV10": [1.0, 1.8, 2.2], "rev-vdW-DF2": [2.0, 2.5, 2.8], "optB88-vdW": [0.0, 0.4, 1.0], "spread": [2.0, 2.1, 1.8]}, "at_400_C": "By r²SCAN+rVV10, on TiN(100) the precursor binds by 6.6 eV and stays, and is assumed to be taken up at every collision, which is an upper limit, as any barrier on its way in is left out. On SiO₂ the precursor is taken up by reacting (O–H* + MoCl₅ → O–MoCl₄* + HCl), at about 10^2 s⁻¹. On SiO₂ that reaction may have an easier way than the one that is given, so the rate may be too low. Its calculated uptake is at least tenfold faster on TiN(100) by r²SCAN+rVV10 and rev-vdW-DF2, but within tenfold on the two by optB88-vdW. It's over 1 s⁻¹ on both by all 3 methods."}, "run_times": {"about": "Measured hours of all the calculations that this pair draws on, most of which other records share. A card is a GPU.", "programs": ["dft", "dft", "PET-MAD-S 1.6.0", "simple-dftd3 1.7"], "r²SCAN+rVV10": {"core_hours": 467.2}, "rev-vdW-DF2": {"core_hours": 25.64}, "optB88-vdW": {"core_hours": 20.17}, "HSE06-D3(BJ)": {"core_hours": 6.76, "card_hours": 0.06}, "ωB97M-V": {"core_hours": 2.57}, "searches, and other runs": {"core_hours": 81.05, "card_hours": 0.06}}}